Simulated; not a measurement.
{"formula": "Ba3Cu2Ge4", "space_group": "C2/m", "property": "relaxed structure and formation energy", "method": {"name": "r²SCAN", "program": "dft", "known_error": "On alloys and other crystals with few anions or none in our tests, it missed measured formation enthalpies by 0.05 eV per atom and volumes by 1.5% on average. Its competing phases and elements may have used any of our builds. Put on one zero, their energies agreed within 0.13 meV per atom in nine of ten, but about one magnetic run in fifty ended in another state."}, "notes": ["A learned potential took the relaxation's first steps, and DFT finished it. No distortion of lower symmetry was looked for, except any that an order of spins or orbitals brings, so the crystal may be unstable against one.", "The hull is built from a list of measured and predicted phases of these elements, in the same method. Most of those were relaxed by a learned potential and then loosely by DFT, which in a few left the potential's cell as it was.", "In our tests the cohesive energies of 22 transition metals missed by 0.4 eV per atom on average, and a compound carries its elements' errors in proportion.", "The states at the Fermi level are averaged over about 0.1 eV.", "A label such as Ba1 counts that element's sites, in the structure's order.", "The formation energy is relative to bcc Ba, fcc Cu and diamond Ge.", "Our list of phases has no other structure of this formula, so none was compared."], "values": {"formation_energy_eV_per_atom": -0.532, "energy_above_hull_meV_per_atom": 29, "cohesive_energy_eV_per_atom": 3.8, "band_gap_eV": 0.0, "states_at_fermi_level_per_eV_per_atom": 0.65, "unenhanced_sommerfeld_coefficient_mJ_per_K2_per_mol_of_atoms": 1.53, "density_g_per_cm3": 5.76, "volume_Å3_per_atom": 26.56, "magnetic_order": "none", "dimensions_of_bonding": 3, "is_polar": false, "nearest_neighbours_Å": {"Cu–Ge": 2.43, "Ba–Cu": 3.47, "Ba–Ge": 3.49}, "neighbours": {"Ba1": "8 Ge (4 at 3.49, 2 at 3.50 and 2 at 3.60 Å), 4 Cu at 3.53 Å and 6 Ba (2 at 4.27 and 4 at 4.30 Å)", "Ba2": "4 Cu (1 at 3.47, 1 at 3.48 and 2 at 3.56 Å), 8 Ge at 3.49 to 3.63 Å and 6 Ba (2 at 4.27, 2 at 4.29 and 2 at 4.30 Å)", "Cu": "3 Ge (1 at 2.43 and 2 at 2.44 Å) and 6 Ba at 3.47 to 3.56 Å", "Ge1": "2 Cu at 2.44 Å, 1 Ge at 2.53 Å and 6 Ba at 3.49 to 3.55 Å", "Ge2": "1 Cu at 2.43 Å, 2 Ge at 2.58 Å and 6 Ba (4 at 3.49, 1 at 3.60 and 1 at 3.63 Å)"}, "lowest_mixture_of_other_formulas": [{"formula": "Ba2CuGe3", "space_group": "Fmmm", "share_of_atoms": 0.667, "formation_energy_eV_per_atom": -0.602, "structure_is_from": "OQMD"}, {"formula": "BaGe", "space_group": "Cmcm", "share_of_atoms": 0.222, "formation_energy_eV_per_atom": -0.719, "structure_is_from": "the Materials Project"}, {"formula": "Cu", "share_of_atoms": 0.111}], "energy_above_that_mixture_meV_per_atom": 29}, "structure": {"cell": {"a": 12.491, "b": 4.272, "c": 8.974, "beta": 93}, "sites": [["Ba", "2a", 0, 0, 0], ["Ba", "4i", 0.3352, 0, 0.3358], ["Cu", "4i", 0.3914, 0, 0.7183], ["Ge", "4i", 0.0555, 0, 0.3861], ["Ge", "4i", 0.2818, 0, 0.9343]], "relaxed_in": "r²SCAN", "before_relaxation": {"source": "a calculated one from the Alexandria database", "space_group": "C2/m", "cell": {"a": 12.547, "b": 4.345, "c": 9.021, "beta": 93.03}, "sites": [["Ba", "2a", 0, 0, 0], ["Ba", "4i", 0.3353, 0, 0.3352], ["Cu", "4i", 0.3919, 0, 0.7176], ["Ge", "4i", 0.0557, 0, 0.385], ["Ge", "4i", 0.2812, 0, 0.9344]]}}, "notes_on_the_results": {"notes": ["The relaxed crystal is itself among the listed phases, one from Alexandria.", "No moments survive from a start with parallel spins."]}, "run_times": {"relaxation_and_ground_state": ["The learned potential PET-MAD, first guess at the structure, which DFT may not use (9 atoms): 9 s on 4 vCPUs (Intel Xeon).", "r²SCAN single point, 3 runs (9 atoms): from 12 s (128 k-points, light settings) to 27 s (128 k-points, spin-polarised, light settings) on 4 vCPUs (AMD EPYC), summing to 59 s.", "r²SCAN single point (9 atoms, 384 k-points): 12 s on 16 vCPUs (AMD EPYC).", "r²SCAN relaxation (9 atoms, 162 k-points, 5 steps): 11 s on 16 vCPUs (AMD EPYC).", "r²SCAN single point with band energies (9 atoms, 200 k-points, bands at 252 k-points): 15 s on 16 vCPUs (AMD EPYC).", "Together these used 15 vCPU-minutes."]}}